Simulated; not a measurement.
{"formula": "Sr2Mn(BO3)2", "space_group": "R-3m", "property": "refractive index and optical absorption", "method": {"name": "r²SCAN+U by independent particles, moved to HSE06's gap, without excitons, local fields, phonons or spin–orbit coupling", "program": "dft", "known_error": "We have no test on magnets, and in our tests on 54 other crystals with direct gaps over 1.2 eV, it missed the refractive index measured below the gap by 3% on average."}, "notes": ["In a magnet one shift for all transitions is crude, and those within an ion's own shell, which colour many such crystals, are missing.", "The onsets share the error of HSE06's gap. We have no test on such salts of divalent manganese, and in our tests on ten ionic halides without moments, to which it gave 4 to 6 eV, HSE06 was 1.1 to 2.6 eV narrower than the measured band gap.", "The remaining notes are on the crystal's structure and ground state.", "In our tests on oxides of divalent Mn or Ni, the gap in r²SCAN with a U was mostly too narrow, by up to 1.8 eV.", "r²SCAN+U can choose the wrong magnetic order, or give one to a crystal that really has none."], "caution": "Some of these results are doubtful; see the notes after them.", "structure": {"cell": {"a": 5.233, "c": 16.547}, "sites": [["Sr", "6c", 0, 0, 0.2174], ["Mn", "3a", 0, 0, 0], ["B", "6c", 0, 0, 0.4179], ["O", "18h", 0.1521, 0.8479, 0.5816]], "relaxed_in": "r²SCAN+U (U = 1.7 eV on Mn)", "starting_structure": "a calculated one from the Open Quantum Materials Database"}, "values": {"refractive_index_at_long_wavelengths": 1.77, "electronic_permittivity": 3.12, "refractive_index_at_589_nm": 1.79, "refractive_index_at_589_nm_by_polarisation": {"across c": 1.81, "along c": 1.74}, "birefringence_at_long_wavelengths": 0.067, "birefringence_at_589_nm": 0.071, "abbe_number": 52, "onset_of_direct_absorption_at_1_per_μm_eV": 5.59, "onset_above_band_gap_eV": 1.26, "onset_of_direct_absorption_at_10_per_μm_eV": 6.39, "direct_absorption_at_589_nm_per_μm": 0, "efficiency_of_an_ideal_solar_cell_0.5_μm_thick_by_direct_absorption_percent": 0.0}, "ground_state": {"method": "r²SCAN+U", "program": "dft", "energy_above_hull_meV_per_atom": 24, "magnetic_order": "antiferromagnetic"}, "notes_on_the_results": {"notes": ["Every transition is moved up by 0.89 eV, which makes the least direct gap 4.33 eV, as in HSE06. That is also its band gap, to within 0.02 eV.", "The transition across r²SCAN+U's least direct gap is forbidden or nearly so: its Kane energy 2|p|²/m is under 0.01 eV. The first transition at that point whose mean Kane energy is 1 eV or more lies 2.34 eV higher.", "Direct absorption that is under 1 per μm, but can still matter in a thick piece, begins at the least direct gap of 4.33 eV.", "Some polarisation reaches 1 per μm at 5.37 eV, and at 5.71 eV all of them do, a spread of 0.34 eV. By axis, it is first reached at 5.55 eV across c and 5.62 eV along c.", "Up to 11 eV, the mean ε₂, smoothed by 0.1 eV, has peaks of 0.99 at 6.6 eV and 4.2 at 9.6 eV.", "The order of its spins splits polarisations that the given structure makes alike, so the spread of the onsets is unsure, and the birefringence may owe something to that order.", "The remaining notes are on the crystal's structure and ground state.", "The crystal lies 24 meV per atom above another structure of this formula, one from OQMD in space group C2/m."]}, "run_times": {"this_property": ["HSE06 single point with band energies (22 atoms, 18 k-points, bands at 6 k-points, spin-polarised): 36 s on 16 vCPUs (AMD EPYC).", "r²SCAN+U single point with independent-particle optics (22 atoms, 160 k-points, 167 bands, k·p interpolation between the k-points, spin-polarised): 79 s on 16 vCPUs (AMD EPYC).", "r²SCAN+U single point with independent-particle optics (22 atoms, 160 k-points, 1 k-point for the optics, 63 empty bands, spin-polarised): 46 s on 16 vCPUs (AMD EPYC).", "Together these used 43 vCPU-minutes."]}}